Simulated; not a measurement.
{"formula": "Sc3MgGa2", "space_group": "P-3m1", "property": "Bader charges", "method": {"name": "r²SCAN, with Bader's analysis of the density", "program": "our DFT code", "known_error": "In our tests on over 100 crystals, our DFT code's and VASP's mean charges of an element differed by 0.01 e in the median, and by about 0.3 e at most, in perchlorates, where our DFT code's match a calculation with all the electrons."}, "notes": ["Sites are numbered by element in the order of the structure's list, and are given only where an element's atoms differ by 0.05 e or more.", "A Bader charge is not an oxidation state: in a salt it's usually smaller, and in an alloy it also counts how the atoms share the space.", "Our own script averages the atoms' charges, and gives any maximum of the density on a bond between two like atoms of a non-metal or metalloid to those atoms.", "Electrons between the atoms, as in an electride, count as an atom's unless the density has a maximum there."], "values": {"mean_charges_e": {"Sc": 1.28, "Mg": 0.99, "Ga": -2.41}, "charges_of_unlike_sites_e": {"Sc1": 1.26, "Sc2": 1.34, "Sc3": 1.22, "Ga1": -1.66, "Ga2": -3.04, "Ga3": -2.47}, "mean_basin_volumes_Å3": {"Sc": 13.5, "Mg": 10.2, "Ga": 33.8}}, "structure": {"cell": {"a": 4.804, "c": 11.826}, "sites": [["Sc", "2c", 0, 0, 0.2393], ["Sc", "2d", "1/3", "2/3", 0.073], ["Sc", "2d", "1/3", "2/3", 0.5803], ["Mg", "2d", "1/3", "2/3", 0.3285], ["Ga", "1a", 0, 0, 0], ["Ga", "1b", 0, 0, 0.5], ["Ga", "2d", "1/3", "2/3", 0.8199]], "relaxed_in": "r²SCAN", "starting_structure": "a calculated one from the Alexandria database"}, "ground_state": {"method": "r²SCAN", "program": "our DFT code", "energy_above_hull_meV_per_atom": 64, "magnetic_order": "none"}, "run_times": {"this_property": ["Our DFT code, r²SCAN single point with Bader charges (12 atoms, 500 k-points): 38 s on 4 vCPUs (AMD EPYC)."]}}